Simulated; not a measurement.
{"formula": "AgBSe2", "space_group": "P-1", "property": "infrared spectrum", "method": {"name": "r²SCAN+rVV10, from the harmonic vibrations at Γ and the Born charges, with the response to a field in r²SCAN", "program": "dft", "known_error": "In our tests of r²SCAN on 200 measured infrared and Raman lines of 41 crystals, half of the frequencies were within 1.6% and nine in ten within 7%, soft ones worst, but no intensity was compared with a measurement."}, "notes": ["By symmetry, the optical modes are 12Ag, seen in Raman spectra alone; and 9Au, seen in infrared spectra alone.", "Only a few kinds of bond are examined in naming a mode's motion, so it may also stretch others.", "The lines are at their harmonic, transverse frequencies. Stability away from Γ wasn't calculated. Intensities are areas, averaged over directions and for a mole of the formula as it's written. A relative one has the largest as 100, and is null where symmetry forbids the line. Only the main shares of the kinetic energy are given.", "The remaining notes are on the crystal's structure and ground state.", "r²SCAN+rVV10 puts Cu's and Ag's filled d levels too high, so such a compound's gap is typically 0.6 to 1.1 eV too narrow, and can close."], "caution": "The crystal's structure or ground state is in some doubt; see the notes after the results.", "structure": {"cell": {"a": 4.411, "b": 7.189, "c": 7.056, "alpha": 59.59, "beta": 85.59, "gamma": 88.16}, "sites": [["Ag", "2i", 0.245, 0.1204, 0.5056], ["B", "2i", 0.1033, 0.5802, 0.6024], ["Se", "2i", 0.1013, 0.7085, 0.2771], ["Se", "2i", 0.2682, 0.6894, 0.7714]], "relaxed_in": "r²SCAN+rVV10", "starting_structure": "a calculated one from the Alexandria database"}, "values": {"infrared_active_lines": 9, "strongest_line_cm-1": 761, "its_intensity_km_per_mol": 840, "total_intensity_km_per_mol": 1143, "highest_polar_longitudinal_frequency_cm-1": 806, "lines": [{"frequency_cm-1": 46, "symmetry": "Ag", "relative_intensity": null, "raman_active": true, "kinetic_energy": "Ag 78%, Se 22%"}, {"frequency_cm-1": 48, "symmetry": "Au", "relative_intensity": 0, "raman_active": false, "kinetic_energy": "Ag 56%, Se 41%"}, {"frequency_cm-1": 71, "symmetry": "Ag", "relative_intensity": null, "raman_active": true, "kinetic_energy": "Se 97%", "motion": "turns B₂Se₄ groups"}, {"frequency_cm-1": 80, "symmetry": "Au", "relative_intensity": 2, "raman_active": false, "kinetic_energy": "Se 94%", "motion": "bends B₂Se₄ groups"}, {"frequency_cm-1": 81, "symmetry": "Ag", "relative_intensity": null, "raman_active": true, "kinetic_energy": "Ag 55%, Se 45%"}, {"frequency_cm-1": 91, "symmetry": "Au", "relative_intensity": 1, "raman_active": false, "kinetic_energy": "Se 56%, Ag 39%"}, {"frequency_cm-1": 98, "symmetry": "Ag", "relative_intensity": null, "raman_active": true, "kinetic_energy": "Se 52%, Ag 47%"}, {"frequency_cm-1": 117, "symmetry": "Au", "relative_intensity": 1, "raman_active": false, "kinetic_energy": "Ag 58%, Se 40%"}, {"frequency_cm-1": 122, "symmetry": "Ag", "relative_intensity": null, "raman_active": true, "kinetic_energy": "Ag 51%, Se 48%"}, {"frequency_cm-1": 145, "symmetry": "Ag", "relative_intensity": null, "raman_active": true, "kinetic_energy": "Se 55%, Ag 42%"}, {"frequency_cm-1": 163, "symmetry": "Au", "relative_intensity": 2, "raman_active": false, "kinetic_energy": "Se 75%, Ag 25%", "motion": "bends B₂Se₄ groups"}, {"frequency_cm-1": 172, "symmetry": "Ag", "relative_intensity": null, "raman_active": true, "kinetic_energy": "Se 84%", "motion": "bends B₂Se₄ groups"}, {"frequency_cm-1": 184, "symmetry": "Ag", "relative_intensity": null, "raman_active": true, "kinetic_energy": "Se 87%", "motion": "bends B₂Se₄ groups"}, {"frequency_cm-1": 235, "symmetry": "Au", "relative_intensity": 0, "raman_active": false, "kinetic_energy": "Se 98%", "motion": "stretches B–Se"}, {"frequency_cm-1": 271, "symmetry": "Ag", "relative_intensity": null, "raman_active": true, "kinetic_energy": "Se 96%", "motion": "stretches B–Se symmetrically"}, {"frequency_cm-1": 335, "symmetry": "Ag", "relative_intensity": null, "raman_active": true, "kinetic_energy": "B 95%", "motion": "bends B₂Se₄ groups"}, {"frequency_cm-1": 336, "symmetry": "Au", "relative_intensity": 4, "raman_active": false, "kinetic_energy": "B 93%", "motion": "bends B₂Se₄ groups"}, {"frequency_cm-1": 573, "symmetry": "Ag", "relative_intensity": null, "raman_active": true, "kinetic_energy": "B 95%", "motion": "stretches B–Se antisymmetrically"}, {"frequency_cm-1": 692, "symmetry": "Au", "relative_intensity": 24, "raman_active": false, "kinetic_energy": "B 91%", "motion": "stretches B–Se"}, {"frequency_cm-1": 761, "symmetry": "Au", "relative_intensity": 100, "raman_active": false, "kinetic_energy": "B 92%", "motion": "stretches B–Se"}, {"frequency_cm-1": 849, "symmetry": "Ag", "relative_intensity": null, "raman_active": true, "kinetic_energy": "B 95%", "motion": "stretches B–Se symmetrically"}]}, "ground_state": {"method": "r²SCAN+rVV10", "program": "dft", "energy_above_hull_meV_per_atom": 117, "magnetic_order": "none"}, "notes_on_the_results": {"notes": ["The Born charges, as means over directions and each element's atoms, are 0.88 for Ag, 1.38 for B and −1.13 for Se. A line's dipole needn't follow from the mean Born charges, since their principal values run from 0.45 to 1.34 for Ag, from 0.24 to 3.17 for B and from −2.50 to −0.24 for Se.", "The remaining notes are on the crystal's structure and ground state.", "Another structure of this formula, one built by analogy with a form of CuBSe₂, in space group I-42d, lies 71 meV per atom below the crystal."]}, "run_times": {"this_property": ["r²SCAN+rVV10 finite-difference Γ-point phonons with their ground state (8 atoms, 140 k-points): 3.7 min on 16 vCPUs (Intel Xeon).", "r²SCAN DFPT permittivity and Born charges with their ground state (8 atoms, 140 k-points, further k-points of its own for the field's response): 93 s on 16 vCPUs (AMD EPYC).", "Together these used 84 vCPU-minutes."]}}